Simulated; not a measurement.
{"fragment": "SiH2I", "formula": "SiH2I", "covered_by": "Ru*, 16 in the cell, or 16.5 a nm²", "face": "CsCl-type RuSi(110)", "about": "Part of a network of reactions for the thermal atomic layer deposition of RuSi on itself. The slab was cut from the crystal at rev-vdW-DF2's lattice (a = 2.931 Å), and is 6.3 Å thick, with its lowest 50% of atoms held and Ru and Si outermost. In rev-vdW-DF2 it had the lowest surface energy of 8 endings of 5 low-index faces that aren't polar, each in its smallest cell, at chemical potentials midway between those of the film's equilibria with its two neighbouring solids. In rev-vdW-DF2's tests of this slab with Cl, CO and an adatom, a finer k-mesh than the energies' moved an energy of adsorption by up to 0.03 eV (1.5%), a wider cell (where the site was the same) by 0.02 eV (1.1%), and more held layers by 0.04 eV (2.2%), where the percentages are of those energies' mean size. The film is taken to be this form of the crystal, though it may grow in another, or be amorphous.", "method": "Plane-wave PAW DFT in our DFT code. rev-vdW-DF2 made the structures and vibrations, from starts that learned potentials proposed, and r²SCAN+rVV10, optB88-vdW and RPBE are single points on those structures. optB88-vdW is close kin to rev-vdW-DF2, so their agreement shows little. RPBE has no dispersion, so it binds large fragments too weakly, to the slab and to each other. A star marks what is adsorbed. Energies are electronic, with no zero-point energy unless they say so. PET-MAD ran with D3 dispersion. The slab is Ru32Si32, with its lowest 32 atoms held, in a cell of 0.97 nm² by 25 Å, with a dipole correction. Its k-mesh is 2×2 shifted for structures and 3×3 for energies, which are extrapolated from a Gaussian smearing of 0.2 eV. Each energy had a search for lower electronic states. rev-vdW-DF2's also tested for a magnet, and the other methods have spin only where it found one. But r²SCAN+rVV10, which favours magnets, was tried with spin on this layer in any case. In a bond or a structure the slab's atoms are marked (s) and the layer's (l), and z is from the slab's highest atom under the layer alone. Atoms count as bonded within 1.22 times the sum of their covalent radii plus 0.1 Å, and hollows of different stacking aren't told apart. The layer serves as the surface. Its atoms stay near their places in the lowest arrangement found in which all touch the slab, and none of the slab's moves by over about 1.8 Å. Each energy is taken against that layer alone. Whatever the equation names is added to the whole layer. Whether such a layer would form, or last at a process's temperature, isn't tested here.", "the_layer_alone_in_rev-vdW-DF2": {"copies_by_their_bonds": {"Ru to 2 Ru and 2 Si": 8, "Ru to 2 Ru": 8}, "contacts_of_bonding_length_between_copies": {"Ru–Ru": 44}}, "known_errors": ["Against 9 binding energies of H, O and small molecules on Ru, Rh and Ir, derived from measurements, the mean absolute error was 0.33 eV (29% of the mean size) in rev-vdW-DF2, 0.49 (43%) in r²SCAN+rVV10, 0.33 (29%) in optB88-vdW and 0.29 (25%) in RPBE. In rev-vdW-DF2, all of them were too strong. RPBE's error is mostly that of NH₃ and two alkanes, which it binds too weakly or not at all. In rev-vdW-DF2, 7 differences between them of over 0.2 eV (0.61 on average) were 25% off, and 100% had the right sign. So rev-vdW-DF2 missed our pass mark (0.2 eV and 25%, with differences under 50% off and 85% right in sign). Trends between faces are barely tested. No measured case had a halogen, a precursor or a large ligand, or was on Mo or a compound.", "That check is of clean faces. Among spectators only two values were checked, water's binding among O on Ru and CO's barrier to burning among O on Rh (with 0.44 of a layer, against the measured 0.5), and the mean absolute error was 0.18 eV (20% of the mean size) in rev-vdW-DF2, 0.33 (37%) in r²SCAN+rVV10, 0.18 (21%) in optB88-vdW and 0.27 (30%) in RPBE. These are too few for a pass.", "A lower arrangement may exist. A fragment that is no step's reactant has seldom had such a start.", "Of 161 random states and tops on covered faces, a search twice as long from another seed found one lower by over 0.1 eV for 29 (18%), by 1.12 eV at most, and only a higher one for 25. It found one for 1 of the 2 that had none.", "In 14 random cases with no spin in the narrower cells, VASP's r²SCAN+rVV10 gave the saddles' heights over their two ends within 0.008 eV of this program's on average (1.0% of their mean size), and 0.04 eV at worst."], "search": "The learned potential PET-MAD relaxed 40 starts. Another learned potential relaxed the lowest again, with more starts. DFT relaxed 2 of the proposed structures.", "outcome": "No minimum was found in which it and the layer both stay whole. In rev-vdW-DF2 the lowest of the starts that broke gave SiH* + H* + I*.", "run_times": ["a search for a fragment's layers with the learned potential PET-MAD (84 atoms): 1,444 s on 16 vCPUs (AMD EPYC).", "anneals by molecular dynamics, and relaxations with a learned potential, and not DFT (80 atoms): 125 s on one shared H100.", "relaxations with a learned potential, and not DFT, 2 runs (80 to 84 atoms): 1 to 17 s each on one shared H100.", "rev-vdW-DF2 relaxation of a slab in our DFT code, 6 runs (80 to 84 atoms): 146 to 595 s each on 16 vCPUs (AMD EPYC, Intel Xeon).", "rev-vdW-DF2 single point on a slab in our DFT code, with a search for lower electronic states, 3 runs (80 atoms): 61 to 293 s each on 16 vCPUs (AMD EPYC, Intel Xeon).", "a search for a fragment's poses with the learned potential PET-MAD (84 atoms): 123 s on 16 vCPUs (AMD EPYC).", "r²SCAN+rVV10 single point on a slab in our DFT code, with a search for lower electronic states, 2 runs (80 atoms): 137 to 1,799 s each on 16 vCPUs (AMD EPYC).", "optB88-vdW single point on a slab in our DFT code, with a search for lower electronic states (80 atoms): 104 s on 16 vCPUs (Intel Xeon).", "RPBE single point on a slab in our DFT code, with a search for lower electronic states (80 atoms): 57 s on 16 vCPUs (Intel Xeon)."]}